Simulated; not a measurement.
{"formula": "BaLa(BO3)2", "space_group": "C2/c", "property": "band gap", "method": {"name": "HSE06, without phonons or spin–orbit coupling", "program": "dft", "known_error": "In our tests HSE06 and r²SCAN disagreed on which magnets are half-metals, as on Co₂MnSi and Co₂FeSi, and we have no test of one spin's gap against measurement."}, "notes": ["HSE06 exaggerates a metal's splitting of the spins, and can make a half-metal of one that really has no such gap, or no moments.", "The calculation keeps the crystal's symmetry, so it could miss a gap that needs orbitals or charges to order, or atoms to pair.", "The remaining notes are on the crystal's structure and ground state.", "r²SCAN can give a metal moments that are too large, or that the real one lacks, and can choose the wrong order."], "caution": "The crystal's structure or ground state is in some doubt; see the notes after the results.", "structure": {"cell": {"a": 8.68, "b": 10.184, "c": 7.107, "beta": 111.39}, "sites": [["Ba", "4e", 0, 0.1441, 0.25], ["La", "4e", 0, 0.5973, 0.25], ["B", "8f", 0.2466, 0.3814, 0.2698], ["O", "8f", 0.0952, 0.3853, 0.1147], ["O", "8f", 0.1691, 0.2338, 0.679], ["O", "8f", 0.1995, 0.0072, 0.6185]], "relaxed_in": "r²SCAN", "starting_structure": "a calculated one from the Alexandria database"}, "values": {"band_gap_eV": 0.0, "gap_of_one_spin_eV": 7.01, "sizes_of_the_largest_moments_within_atomic_spheres_μB": {"O": 0.14}}, "ground_state": {"method": "r²SCAN", "program": "dft", "energy_above_hull_meV_per_atom": 89, "band_gap_eV": 0.0, "magnetic_order": "ferromagnetic", "kind_of_order_is_decided_in_this_method": false}, "notes_on_the_results": {"notes": ["It is a half-metal in HSE06: the majority spin has a gap of 7.01 eV, with the Fermi level about 0.8 eV above the gap's lower edge.", "In r²SCAN it is a half-metal too.", "The remaining notes are on the crystal's structure and ground state.", "The magnetic order is undecided, since a rougher run with opposed spins, which are slight within the atomic spheres, ended near or below parallel spins and wasn't followed up.", "The crystal's carriers and moments are those of holes in its anions' p bands. A functional without exact exchange spreads such holes too far, and so can a hybrid on the same symmetric structure. A real crystal would probably trap them, on single anions or in bonds between two, and not be a magnetic metal."]}, "run_times": {"this_property": ["HSE06 single point with band energies (20 atoms, 48 k-points, bands at 7 k-points, spin-polarised): 54 s on 16 vCPUs (AMD EPYC)."]}}